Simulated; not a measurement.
{"formula": "Sn2Si2O7", "space_group": "P-1", "property": "elastic stiffness", "method": {"name": "r²SCAN, from the stresses under strains of about 1% with the atoms relaxed, at 0 K", "program": "dft", "known_error": "In our tests of r²SCAN on semiconductors and insulators without moments, the bulk modulus was typically 6% from the measured one (167 crystals), and the shear modulus 4%, mostly too high (57)."}, "notes": ["The constants are the independent ones, in Voigt's notation, with x along a and y in the plane of a and b.", "The first three moduli are a polycrystal's, as Hill's means of Reuss's and Voigt's bounds, and they give the sound speeds and the Debye temperature. The hydrostatic bulk modulus is a single crystal's, in the limit of zero pressure. The minimum conductivity is Cahill's estimate of what vibrations alone would carry in the same solid fully disordered, at high temperature, and isn't the crystal's.", "An elastically stable crystal can still have unstable vibrations.", "The values leave out spin–orbit coupling.", "The remaining notes are on the crystal's structure and ground state.", "The gap in r²SCAN is typically 20 to 30% too narrow, by our tests."], "structure": {"cell": {"a": 6.619, "b": 6.682, "c": 12.804, "alpha": 80.32, "beta": 84.9, "gamma": 82.83}, "sites": [["Sn", "2i", 0.0655, 0.2563, 0.3812], ["Sn", "2i", 0.1563, 0.7422, 0.8592], ["Sn", "2i", 0.3476, 0.5802, 0.15], ["Sn", "2i", 0.4232, 0.8098, 0.36], ["Si", "2i", 0.0593, 0.2151, 0.7022], ["Si", "2i", 0.149, 0.2241, 0.9258], ["Si", "2i", 0.3551, 0.1056, 0.1278], ["Si", "2i", 0.4324, 0.7115, 0.6291], ["O", "2i", 0.0587, 0.5717, 0.2701], ["O", "2i", 0.0718, 0.7474, 0.0114], ["O", "2i", 0.1022, 0.8982, 0.3507], ["O", "2i", 0.1179, 0.0888, 0.8287], ["O", "2i", 0.1473, 0.2275, 0.1794], ["O", "2i", 0.2176, 0.7624, 0.7006], ["O", "2i", 0.2368, 0.4365, 0.8789], ["O", "2i", 0.2718, 0.2228, 0.6328], ["O", "2i", 0.3062, 0.0871, 0.0069], ["O", "2i", 0.3618, 0.714, 0.5128], ["O", "2i", 0.4092, 0.8783, 0.1954], ["O", "2i", 0.4129, 0.1204, 0.3633], ["O", "2i", 0.4554, 0.7641, 0.8727], ["O", "2i", 0.4519, 0.5116, 0.3207]], "relaxed_in": "r²SCAN", "starting_structure": "a calculated one from the Materials Project"}, "values": {"bulk_modulus_GPa": 102, "shear_modulus_GPa": 53.5, "young_modulus_GPa": 137, "poisson_ratio": 0.28, "elastically_stable": true, "elastic_constants_GPa": {"C11": 224, "C12": 49.4, "C13": 60.0, "C22": 200, "C23": 48.1, "C33": 189, "C44": 32.7, "C55": 55.5, "C66": 46.9, "C14": 1.4, "C15": -2.0, "C16": -4.9, "C24": -6.8, "C25": -0.9, "C26": 2.7, "C34": -12.2, "C35": 5.6, "C36": -11.4, "C45": -5.3, "C46": -5.1, "C56": -0.1}, "density_g_per_cm3": 4.88, "hydrostatic_bulk_modulus_GPa": 100, "bulk_modulus_bounds_GPa": [100, 103], "shear_modulus_bounds_GPa": [49.7, 57.4], "universal_anisotropy_index": 0.79, "bulk_over_shear_modulus": 1.9, "young_moduli_along_x_y_z_GPa": [197, 181, 158], "linear_compressibilities_along_x_y_z_per_TPa": [2.7, 3.48, 3.78], "longitudinal_sound_speed_km_per_s": 5.96, "transverse_sound_speed_km_per_s": 3.31, "mean_sound_speed_km_per_s": 3.69, "debye_temperature_K": 473, "minimum_lattice_thermal_conductivity_W_per_m_K": 1.3}, "ground_state": {"method": "r²SCAN", "program": "dft", "energy_above_hull_meV_per_atom": 88, "magnetic_order": "none"}, "run_times": {"this_property": ["r²SCAN relaxation in a fixed cell for the elastic constants, 10 runs (44 atoms, 40 k-points): from 48 s (9 steps) to 78 s (8 steps) on 16 vCPUs (AMD EPYC), summing to 11 min.", "r²SCAN relaxation in a fixed cell for the elastic constants, 3 runs (44 atoms, 40 k-points): from 5 s (8 steps) to 6 s (9 steps) on one H100 GPU, summing to 16 s.", "Together these used 2.8 vCPU-hours and 16 s of an H100."]}}